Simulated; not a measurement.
{"formula": "Ba2AgCo3F12", "space_group": "C2/m", "property": "orbital make-up of the electronic states", "method": {"name": "r²SCAN+U (U = 2.3 eV on Co), with Löwdin's projections of the states", "program": "our DFT code", "known_error": "In our tests on eleven compounds of Cr to Ni, VASP's U, which acts on other orbitals than our DFT code's, gave the d states 1 to 9 points more of the valence edge, in one made the lowest empty state another band's, and moved the d states' centre up by up to 0.4 eV and the anion's p down by up to 0.6 in the five where those were compared, while another choice of orbitals often changes a share by 10 to 60% of itself."}, "notes": ["Our DFT code projects the states on free atoms' orbitals, made orthogonal by Löwdin's method, and our own script averages over energy, so counts and shares are approximate.", "A shell's centre is the mean energy of the middle 80% of its filled states, over all its element's atoms, and its marks are the means around their 10% and 90% points. Its count includes its share of the bonds, so a formally empty shell has one too.", "What a shell has below the lowest energy that is counted, as in the 2s bands of N, O and F, is left out, so its count can be short.", "Energies are from the valence-band top, and states are counted down to −12 eV, or −17 for Ba 5p. A shell may have gaps between its marks, so its centre is a mean and needn't be a level. Weight in a distant band can pull a mark far out, and the centre too.", "The U lowers the filled states of the shell that it acts on and raises the empty ones, so these figures depend on its size.", "The shares of the highest filled and the lowest empty state are means over any states that are degenerate with them. Those within 0.3 eV can differ, since a flatter band nearby can outweigh that state.", "The rest of the states lies in shells that aren't named, such as most elements' outer s, or in no orbital, as between the atoms. Most metals' empty p shells aren't projected on, so their neighbours' counts and shares take in part of that weight.", "The empty d shell of Ba is projected on for the shares, and not for the counts.", "The d shell of Ba is wide enough to take in part of the neighbours' states, so its weight in the filled states can be too high.", "These states are calculated without spin–orbit coupling, which would split Ba 5p.", "The remaining notes are on the crystal's structure and ground state.", "In our tests on five chlorides and bromides, the gap in r²SCAN with a U was up to 1.5 eV too narrow. We have tested no fluoride, whose gap may be several eV too narrow.", "r²SCAN+U can choose the wrong magnetic order, or give one to a crystal that really has none.", "With a U, an order of the d orbitals can distort a crystal far more than it really does."], "caution": "The crystal's structure or ground state is in some doubt; see the notes after the results.", "structure": {"cell": {"a": 12.172, "b": 7.33, "c": 6.726, "beta": 122.23}, "sites": [["Ag", "2a", 0, 0, 0], ["Ba", "4i", 0.3675, 0, 0.1563], ["Co", "2c", 0, 0, 0.5], ["Co", "4f", 0.25, 0.25, 0.5], ["F", "4i", 0.1578, 0, 0.7674], ["F", "4i", 0.3325, 0, 0.5492], ["F", "8j", 0.0534, 0.1959, 0.3715], ["F", "8j", 0.1883, 0.2183, 0.1546]], "relaxed_in": "r²SCAN+U (U = 2.3 eV on Co)", "starting_structure": "a calculated one from the Alexandria database"}, "values": {"filled_shells": {"Ag 4d": {"electrons_per_atom": 10.0, "centre_eV": -0.62, "lower_mark_eV": -2.1, "upper_mark_eV": -0.1}, "Ba 5p": {"electrons_per_atom": 5.9, "centre_eV": -11.19, "lower_mark_eV": -11.4, "upper_mark_eV": -10.4}, "Co 3d": {"electrons_per_atom": 7.0, "centre_eV": -3.35, "lower_mark_eV": -7.5, "upper_mark_eV": -0.4}, "F 2p": {"electrons_per_atom": 5.7, "centre_eV": -3.88, "lower_mark_eV": -5.7, "upper_mark_eV": -2.3}}, "shares_within_0.3_eV_of_the_valence_band_top_percent": {"Ag 4d": 47, "Co 3d": 35, "F 2p": 17, "the rest": 1}, "shares_within_0.3_eV_of_the_conduction_band_bottom_percent": {"Co 3d": 87, "F 2p": 12}, "shares_of_the_highest_filled_state_percent": {"Ag 4d": 61, "F 2p": 20, "Co 3d": 18, "the rest": 1}, "shares_of_the_lowest_empty_state_percent": {"Co 3d": 87, "F 2p": 12}, "other_spins_edge_below_the_valence_band_top_eV": 0.02, "other_spins_edge_above_the_conduction_band_bottom_eV": 2.78, "top_and_bottom_have_opposite_spins": true}, "ground_state": {"method": "r²SCAN+U", "program": "our DFT code", "energy_above_hull_meV_per_atom": 51, "magnetic_order": "ferrimagnetic", "kind_of_order_is_decided_in_this_method": false}, "notes_on_the_results": {"notes": ["The highest energy at which Ba 5p holds most of the states is −11.08 eV, and the next band begins 2.65 eV above that.", "The remaining notes are on the crystal's structure and ground state.", "The crystal's relaxation moved far from the starting structure.", "The crystal's relaxation began in space group R-3m with 18 atoms in the primitive cell, and didn't keep that symmetry.", "The magnetic order is undecided, since the lowest states are too close to rank with confidence.", "The electrons with a U may settle in several states, and this is the lowest that a search found in this cell."]}, "run_times": {"this_property": ["Our DFT code, r²SCAN+U single point with density of states, 2 runs (18 atoms, 5×5×5 k-mesh, 10×10×10 k-mesh for the density of states, spin-polarised): 1.8 min each on 16 vCPUs (AMD EPYC).", "Of these, the runs added for the analysis of the shells (methods run: r²SCAN+U) used 29 vCPU-minutes.", "Of these, the runs added for the analysis of the band edges (methods run: r²SCAN+U) used 29 vCPU-minutes.", "A calculation may also rest on runs that weren't added for it."]}}